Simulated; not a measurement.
{"title": "On FeF₃(01-12) at its fivefold site, one Fe atom takes 2 Cl in exchange for the surface's halide", "sort": "ligand exchange", "process": "A model of a step in thermal atomic layer etching. Materials and reagents are varied systematically, so this pair needn't be a known or workable etch.", "surface": "FeF₃(01-12) at its fivefold site. The reacting atom is one of the top Fe atoms, chosen for its low coordination. It starts with 5 F as neighbours, of which no F is terminal.", "notation": "Each energy is that of its equation's right side less the left, so it's negative where energy is released. What isn't in square brackets is a gas.", "series": [{"series": "On fluorides and fluorinated surfaces, a metal atom takes 2 Cl in exchange for the surface's halide", "what_changes": "the surface", "here": "FeF₃(01-12) at its fivefold site"}, {"series": "On the fivefold site of the (01-12) face of a trifluoride of corner-sharing octahedra, a metal atom takes 2 Cl in exchange for the surface's halide", "what_changes": "the compound", "here": "FeF₃"}, {"series": "On FeF₃(01-12) at its fivefold site, one Fe atom takes 2 of an anionic ligand in exchange for the surface's halide", "what_changes": "the ligand", "here": "Cl"}, {"series": "On FeF₃(01-12) at its fivefold site, one Fe atom takes one Cl after another", "what_changes": "their number", "here": 2}], "method": {"slab": "The slab was cut from the crystal, at r²SCAN+rVV10's lattice, as a stoichiometric and nonpolar one whose ending the learned potential PET-MAD chose. Both its sides were relaxed in r²SCAN+rVV10 before its lowest atoms were held. Its ions start in high spin, in an antiferromagnetic order. The searches for lower electronic states keep that order, and no Hubbard U is used. For this record DFT relaxed all but the 35 held atoms of the slab's 120 (Fe₃₀F₉₀), in a periodic cell of 11.30 by 11.76 Å at 87° (1.33 nm²) that is 30 Å high.", "dft": "Plane-wave PAW DFT in our DFT code, with a cutoff of 570 eV (around which the plane waves fade out), the Γ point alone, Gaussian smearing of 0.02 eV and a dipole correction. Each gas is one molecule in a box, at the same cutoff. Structures were converged on r²SCAN+rVV10's own forces, to 0.03 eV/Å unless a doubt says otherwise, by our optimiser, in which a learned potential only chooses the next point. Each energy is then a single point with a search for lower electronic states, magnetic ones included. The values in HSE06-D3(BJ), rev-vdW-DF2, RPBE and ωB97M-V are such single points on r²SCAN+rVV10's structures, and not those methods' own minima or saddles. RPBE has no dispersion term, so can put a state that dispersion binds, as it does a large adsorbed molecule, far too high.", "search": "Each changed surface was searched with the potential PET-MAD-S 1.6, learned from r²SCAN without spin, with D3(BJ) added, in 144 to 480 relaxations from random starts, short hot dynamics, ligands placed anew and hops of anions. That potential was shown Ga in place of Fe. The lowest forms were then annealed and ranked again by a second learned potential, for further starts. Only forms in which every ligand is whole and bonded to the reacting atom, and no other metal atom has moved by over 1.6 Å, were counted. Those counts include a deeper search, from new starts and with more moves of anions, for the surface with 2 Cl on its Fe atom and 2 F fewer and the surface without its Fe atom and 3 F. For the surface without its Fe atom and 3 F, with its other metal atoms free to change sites, DFT also relaxed a form that was found from another start. The vacancy was also searched without the limit on moves. Molecules' shapes and spins were searched with the learned potential OrbMol-v2. DFT relaxed the lowest one or few of each, and its own lowest is given. A lower form may exist.", "crystal": "The bulk crystal is FeF₃ in the space group R-3c, relaxed in r²SCAN+rVV10, with a 5×5×5 mesh of k-points. It starts as an antiferromagnet, and its largest moment in μB ends at 4.3 in HSE06-D3(BJ), 4.0 in RPBE, 4.0 in rev-vdW-DF2, 4.2 in r²SCAN+rVV10 and 4.3 in ωB97M-V."}, "known_errors": ["This sort missed our check against the temperatures at which chlorosilanes and TiCl₄ begin to etch fluoride powders, which tests only an order. Over 17 cases, the energy of an atom's whole removal from one flat face in r²SCAN+rVV10 put 28 of 38 like pairs (74%) in the measured order, where the mark was 75% and chance gives 50%. Those cases rest on seven slabs, and no other ligand or sort of surface was tested.", "A search with twice the effort and another seed led DFT to a form of one of the changed surfaces over 0.1 eV lower in 11 of 46 repeated cases (by up to 1.33 eV). Those repeats were made without any deeper search. On halides, slabs with 1.5 to 2.1 times the atoms changed 12 cases' energies by 0.076 eV on average (2.1% of their mean size), and by at most 0.22. VASP, on the same structures and where it found the same total moments, changed 26 cases' energies by 0.035 eV on average (1.3% of their mean size), and by at most 0.18. A finer k-mesh changed 24 cases' energies by 0.007 eV on average (0.2% of their mean size), and by at most 0.08.", "With two or more ligands on the atom, one search alone can miss a far lower form. ", "Molecules and crystals passed our check of the changes between like cases, against measured or tabulated enthalpies, which include the vibrations that these energies lack. r²SCAN+rVV10's mean errors, with their shares of the enthalpies' mean size, were 0.17 eV (5%) for 19 sublimations of halides, 0.10 eV (9%) for 13 gaseous dimers and adducts, 0.31 eV (33%) for 9 gas reactions that each exchange two to four F for Cl (half of it from InF₃ alone) and 0.33 eV (35%) for 4 reactions that form gaseous acetylacetonates. In the first two groups its values mostly lie above the enthalpies. On r²SCAN+rVV10's structures the four shares were 4, 8, 50 and 52% in HSE06-D3(BJ); 11, 10, 39 and 46% in rev-vdW-DF2; 43, 42, 41 and 53% in RPBE; 4, 5, 35 and 24% in ωB97M-V.", "Energies are electronic ones, extrapolated to no smearing, with no zero-point, thermal or entropy terms and no spin–orbit coupling. They hold for this slab and coverage, and the slab's size wasn't varied for this case.", "These are differences between minima. No barrier was calculated, nor any decomposition of the ligands, and each gas is the one written molecule, though some would condense or form larger ones."], "values": [{"quantity": "energy to take up the last ligand from its acid", "definition": "[the surface with 1 Cl on its Fe atom and 1 F fewer] + HCl → [the surface with 2 Cl on its Fe atom and 2 F fewer] + HF", "eV": {"r²SCAN+rVV10": 0.13, "HSE06-D3(BJ)": 0.28, "rev-vdW-DF2": 0.19, "RPBE": 0.6, "ωB97M-V": 0.17}, "agreement": "The 4 methods with dispersion agree on the sign, and span 0.15 eV, or 115% of r²SCAN+rVV10's value. RPBE, without dispersion, has the same sign as r²SCAN+rVV10."}, {"quantity": "energy for the atom to leave with its ligands", "definition": "[the surface with 2 Cl on its Fe atom and 2 F fewer] → [the surface without its Fe atom and 3 F] + FeFCl₂", "eV": {"r²SCAN+rVV10": 4.21, "HSE06-D3(BJ)": 3.4, "rev-vdW-DF2": 3.05, "RPBE": 1.05, "ωB97M-V": 4.27}, "agreement": "The 4 methods with dispersion agree on the sign, and span 1.22 eV, or 29% of r²SCAN+rVV10's value. RPBE, without dispersion, has the same sign as r²SCAN+rVV10."}, {"quantity": "energy for the atom to leave as its plain halide", "definition": "[the starting surface] → [the surface without its Fe atom and 3 F] + FeF₃", "eV": {"r²SCAN+rVV10": 4.95, "HSE06-D3(BJ)": 4.42, "rev-vdW-DF2": 3.95, "RPBE": 2.6, "ωB97M-V": 4.93}, "agreement": "The 4 methods with dispersion agree on the sign, and span 1.00 eV, or 20% of r²SCAN+rVV10's value. RPBE, without dispersion, has the same sign as r²SCAN+rVV10."}, {"quantity": "energy of the whole removal from this site", "definition": "[the starting surface] + 2 HCl → [the surface without its Fe atom and 3 F] + FeFCl₂ + 2 HF", "eV": {"r²SCAN+rVV10": 4.25, "HSE06-D3(BJ)": 3.69, "rev-vdW-DF2": 3.2, "RPBE": 1.89, "ωB97M-V": 4.35}, "agreement": "The 4 methods with dispersion agree on the sign, and span 1.15 eV, or 27% of r²SCAN+rVV10's value. RPBE, without dispersion, has the same sign as r²SCAN+rVV10."}, {"quantity": "energy of the vacancy's healing", "definition": "[the surface without its Fe atom and 3 F] → [the surface without its Fe atom and 3 F, with its other metal atoms free to change sites]", "eV": {"r²SCAN+rVV10": -0.5, "HSE06-D3(BJ)": -0.43, "rev-vdW-DF2": -0.14, "RPBE": -0.06, "ωB97M-V": -0.69}, "agreement": "The 4 methods with dispersion agree on the sign, and span 0.55 eV, or 110% of r²SCAN+rVV10's value. RPBE, without dispersion, has the same sign as r²SCAN+rVV10."}, {"quantity": "energy of the whole removal from the bulk crystal", "definition": "[one Fe atom's share of the bulk crystal] + 2 HCl → FeFCl₂ + 2 HF", "eV": {"r²SCAN+rVV10": 2.32, "HSE06-D3(BJ)": 1.91, "rev-vdW-DF2": 1.56, "RPBE": 0.6, "ωB97M-V": 2.41}, "agreement": "The 4 methods with dispersion agree on the sign, and span 0.85 eV, or 37% of r²SCAN+rVV10's value. RPBE, without dispersion, has the same sign as r²SCAN+rVV10."}, {"quantity": "energy to take up the last ligand from another reagent", "definition": "[the surface with 1 Cl on its Fe atom and 1 F fewer] + SiCl₄ → [the surface with 2 Cl on its Fe atom and 2 F fewer] + SiFCl₃", "eV": {"r²SCAN+rVV10": -0.41, "HSE06-D3(BJ)": -0.15, "rev-vdW-DF2": -0.29, "RPBE": 0.14, "ωB97M-V": -0.35}, "agreement": "The 4 methods with dispersion agree on the sign, and span 0.26 eV, or 63% of r²SCAN+rVV10's value. RPBE, without dispersion, has the opposite sign to r²SCAN+rVV10."}, {"quantity": "energy of the whole removal from this site by that reagent", "definition": "[the starting surface] + 2 SiCl₄ → [the surface without its Fe atom and 3 F] + FeFCl₂ + 2 SiFCl₃", "eV": {"r²SCAN+rVV10": 3.17, "HSE06-D3(BJ)": 2.82, "rev-vdW-DF2": 2.24, "RPBE": 0.97, "ωB97M-V": 3.31}, "agreement": "The 4 methods with dispersion agree on the sign, and span 1.07 eV, or 34% of r²SCAN+rVV10's value. RPBE, without dispersion, has the same sign as r²SCAN+rVV10."}], "notes": ["In the search for the surface with 1 Cl on its Fe atom and 1 F fewer, the learned potential met a form 0.28 eV below its own lowest, in which a ligand was no longer bonded to the reacting atom, and which DFT didn't calculate. That form was passed over, so the state may be metastable.", "In the search for the surface with 2 Cl on its Fe atom and 2 F fewer, the learned potential met a form 0.67 eV below its own lowest, in which a ligand was no longer bonded to the reacting atom, and which DFT didn't calculate. That form was passed over, so the state may be metastable.", "The energies of leaving and removal are to the vacancy at the atom's own site. Adding the energy of healing gives them once its neighbours have moved.", "HSE06-D3(BJ)'s values are less sure, since the program warned of the starting surface, the surface with 1 Cl on its Fe atom and 1 F fewer, the surface with 2 Cl on its Fe atom and 2 F fewer, the surface without its Fe atom and 3 F and the surface without its Fe atom and 3 F, with its other metal atoms free to change sites (dispersion reference change).", "D3's coefficients for Fe switch near these structures, by a step of about 0.10 eV for each such atom, so HSE06-D3(BJ)'s values, and any that build on them, are less sure."], "states": {"about": "All of these are r²SCAN+rVV10's, unless a key names another method. An atom's number is its place in the cell, and a bonded neighbour is any atom within about 1.3 times the sum of the covalent radii. Atoms' moments are Hirshfeld's. A slab's gap and edges are those of the whole thin slab at its k-points, surface states and underside included, so they aren't the material's own. Where a molecule has no bound empty level, its LUMO is a state of its box. The dipole is the whole cell's, and is positive where its positive end is on top. Numbers differ from state to state. Positions are those of the reacting atom, its ligands and their bonded neighbours, or of the atoms around a vacancy, with the vacuum along +z.", "each": [{"state": "the starting surface", "formula": "Fe₃₀F₉₀", "bonded_neighbours_Å": {"Fe23": "F95 1.85, F96 1.88, F100 1.89, F94 1.89, F97 1.89"}, "bonds_that_tie_it_to_the_surface_Å": {"Fe23": [1.85, 1.88, 1.89, 1.89, 1.89]}, "bader_charges_e": {"Fe23": 2.07}, "moments_muB": {"cell": 0.0, "Fe23": -4.18, "sizes on the other Fe": "4.14 to 4.19"}, "gap_eV": {"r²SCAN+rVV10": 2.09, "HSE06-D3(BJ)": 4.4}, "band_edges_from_the_vacuum_eV": {"r²SCAN+rVV10": {"highest_filled": -9.23, "lowest_empty": -7.14}, "HSE06-D3(BJ)": {"highest_filled": -10.86, "lowest_empty": -6.45}}, "dipole_e_Å": 0.0, "positions_Å": "Fe23 5.42 10.26 14.96; F94 7.09 11.12 14.83; F95 4.79 10.45 13.23; F96 3.95 9.32 15.68; F97 6.34 8.61 14.84; F100 4.75 11.85 15.72"}, {"state": "the surface with 1 Cl on its Fe atom and 1 F fewer", "formula": "Fe₃₀ClF₈₉", "other_starts_relaxed_by_dft_lie_higher_by_eV": [0.24, 0.26, 0.3], "bonded_neighbours_Å": {"Fe23": "F99 1.90, F96 1.91, F95 1.92, F94 1.92, F93 1.96, Cl120 2.52"}, "bonds_that_tie_it_to_the_surface_Å": {"Fe23": [1.9, 1.91, 1.92, 1.92, 1.96]}, "ligands'_bonds_to_metal_atoms_Å": ["Cl: Cl120–Fe13 2.34, Cl120–Fe23 2.52"], "rise_from_its_starting_place_Å": 0.13, "bader_charges_e": {"Fe23": 2.04, "Cl120": -0.51}, "moments_muB": {"cell": 0.0, "Fe23": -4.17, "sizes on the other Fe": "4.14 to 4.19"}, "gap_eV": {"r²SCAN+rVV10": 1.98, "HSE06-D3(BJ)": 3.79}, "dipole_e_Å": 0.21}, {"state": "the surface with 2 Cl on its Fe atom and 2 F fewer", "formula": "Fe₃₀Cl₂F₈₈", "other_starts_relaxed_by_dft_lie_higher_by_eV": [0.03, 0.45, 0.52], "bonded_neighbours_Å": {"Fe23": "F98 1.89, F95 1.90, F94 1.92, F93 1.96, Cl120 2.39, Cl119 2.53"}, "bonds_that_tie_it_to_the_surface_Å": {"Fe23": [1.89, 1.9, 1.92, 1.96]}, "ligands'_bonds_to_metal_atoms_Å": ["Cl: Cl119–Fe13 2.33, Cl119–Fe23 2.53", "Cl: Cl120–Fe23 2.39, Cl120–Fe29 2.38"], "rise_from_its_starting_place_Å": 0.18, "bader_charges_e": {"Fe23": 1.97, "Cl119": -0.52, "Cl120": -0.53, "sum over the ligands": -1.05}, "moments_muB": {"cell": 0.0, "Fe23": -4.13, "sizes on the other Fe": "4.14 to 4.19"}, "gap_eV": {"r²SCAN+rVV10": 1.92, "HSE06-D3(BJ)": 3.74}, "band_edges_from_the_vacuum_eV": {"r²SCAN+rVV10": {"highest_filled": -8.68, "lowest_empty": -6.76}, "HSE06-D3(BJ)": {"highest_filled": -9.79, "lowest_empty": -6.05}}, "dipole_e_Å": 0.38, "positions_Å": "Fe13 8.71 11.41 15.28; Fe23 5.57 10.39 15.14; Fe29 1.71 8.97 15.26; F93 7.05 11.35 14.28; F94 4.84 10.36 13.37; F95 6.40 8.70 14.85; F98 4.69 11.98 15.65; Cl119 7.18 11.01 16.99; Cl120 3.81 9.31 16.33"}, {"state": "HCl", "formula": "HCl", "bonded_neighbours_Å": {"H1": "Cl2 1.28"}, "bader_charges_e": {"H1": 0.29, "Cl2": -0.29}}, {"state": "HF", "formula": "HF", "bonded_neighbours_Å": {"H1": "F2 0.92"}, "bader_charges_e": {"H1": 0.72, "F2": -0.72}}, {"state": "the surface without its Fe atom and 3 F", "formula": "Fe₂₉F₈₇", "other_starts_relaxed_by_dft_lie_higher_by_eV": [0.0, 0.13, 0.16, 0.16], "bonded_neighbours_Å": {"F93": "Fe22 1.80", "F97": "Fe26 1.75", "F92": "Fe13 1.75", "Fe26": "F97 1.75, F104 1.88, F95 1.89, F103 1.94, F96 1.98", "Fe28": "F94 1.75, F68 1.89, F101 1.91, F85 1.93, F106 1.97", "Fe27": "F110 1.76, F100 1.96, F75 1.97, F60 2.00, F111 2.03, F71 2.11", "F94": "Fe28 1.75", "Fe13": "F92 1.75, F109 1.89, F67 1.93, F69 1.94, F77 1.96"}, "moments_muB": {"cell": 5.0, "sizes on the other Fe": "4.14 to 4.19"}, "gap_eV": {"r²SCAN+rVV10": 1.49, "HSE06-D3(BJ)": 3.69}, "dipole_e_Å": 0.44, "positions_Å": "Fe13 -2.15 11.47 15.41; Fe26 4.67 13.78 15.15; Fe27 6.14 6.64 15.28; Fe28 1.92 9.15 15.30; F92 -3.23 11.82 16.74; F93 4.73 10.49 13.12; F94 2.22 9.64 16.95; F97 4.28 12.87 16.60"}, {"state": "FeFCl₂", "formula": "FeCl₂F", "other_starts_relaxed_by_dft_lie_higher_by_eV": [0.0], "bonded_neighbours_Å": {"Fe1": "F2 1.75, Cl3 2.12, Cl4 2.12"}, "bader_charges_e": {"Fe1": 1.65, "F2": -0.63, "Cl3": -0.51, "Cl4": -0.51}, "moments_muB": {"molecule": 5.0, "Fe1": 4.04, "Cl3": 0.34, "Cl4": 0.34, "F2": 0.28}, "homo_lumo_gap_eV": {"r²SCAN+rVV10": 1.84, "HSE06-D3(BJ)": 3.56}, "positions_Å": "Fe1 8.18 7.83 8.11; F2 6.58 7.55 7.44; Cl3 9.43 6.18 8.56; Cl4 8.82 9.83 8.45"}, {"state": "FeF₃", "formula": "FeF₃", "other_starts_relaxed_by_dft_lie_higher_by_eV": [0.0], "bonded_neighbours_Å": {"Fe1": "F3 1.75, F4 1.75, F2 1.75"}, "bader_charges_e": {"Fe1": 1.92, "F4": -0.64}, "moments_muB": {"molecule": 5.0, "Fe1": 4.18, "F2": 0.27, "F3": 0.27, "F4": 0.27}}, {"state": "the surface without its Fe atom and 3 F, with its other metal atoms free to change sites", "formula": "Fe₂₉F₈₇", "other_starts_relaxed_by_dft_lie_higher_by_eV": [0.14, 0.26, 0.28, 0.29, 0.33, 0.39], "bonded_neighbours_Å": {"F93": "Fe28 1.97, Fe22 1.99", "Fe28": "F111 1.76, F85 1.95, F93 1.97, F94 2.02, F101 2.07, F108 2.11", "F94": "Fe27 1.92, Fe28 2.02", "F97": "Fe26 1.85, Fe29 2.14", "Fe26": "F104 1.85, F97 1.85, F96 1.92, F103 1.92, F95 1.93", "Fe27": "F110 1.91, F100 1.92, F94 1.92, F109 1.92, F75 1.97, F71 2.01", "Fe13": "F92 1.76, F66 1.95, F69 1.98, F67 2.00, F77 2.06, F68 2.13", "F92": "Fe13 1.76"}, "moments_muB": {"cell": 5.0, "sizes on the other Fe": "4.14 to 4.22"}, "gap_eV": {"r²SCAN+rVV10": 1.76, "HSE06-D3(BJ)": 3.96}, "dipole_e_Å": 0.37}, {"state": "SiCl₄", "formula": "SiCl₄", "bonded_neighbours_Å": {"Si1": "Cl3 2.02, Cl2 2.02, Cl5 2.02, Cl4 2.02"}, "bader_charges_e": {"Si1": 3.03, "Cl5": -0.76}}, {"state": "SiFCl₃", "formula": "SiCl₃F", "bonded_neighbours_Å": {"Si1": "F2 1.57, Cl3 2.01, Cl4 2.01, Cl5 2.01"}, "bader_charges_e": {"Si1": 3.14, "F2": -0.86, "Cl5": -0.76}}]}, "run_times": ["r²SCAN+rVV10 relaxation in our DFT code, with the learned potential PET-MAD choosing the steps, 21 runs (116 to 120 atoms): 211 to 1,350 s each on 16 vCPUs (AMD EPYC, Intel Xeon).", "r²SCAN+rVV10 single point in our DFT code, with a search for lower electronic states, 21 runs (116 to 120 atoms): 109 to 477 s each on 16 vCPUs (AMD EPYC, AMD EPYC 9755, Intel Xeon, Intel Xeon 6975P-C).", "search for low forms with the learned potential PET-MAD and D3(BJ), 7 runs (116 to 120 atoms): 1,001 to 3,739 s each on 16 vCPUs (AMD EPYC).", "search for low forms with the learned potential PET-MAD and D3(BJ) (120 atoms): 2,115 s on 32 vCPUs (AMD EPYC).", "rev-vdW-DF2 single point in our DFT code, with a search for lower electronic states, 5 runs (116 to 120 atoms): 68 to 246 s each on 16 vCPUs (AMD EPYC, AMD EPYC 9755, Intel Xeon).", "RPBE single point in our DFT code, with a search for lower electronic states, 5 runs (116 to 120 atoms): 71 to 264 s each on 16 vCPUs (AMD EPYC, Intel Xeon, Intel Xeon 6975P-C).", "HSE06-D3(BJ) single point in our DFT code, with a search for lower electronic states, 2 runs (116 to 120 atoms): 20 to 29 s each on one H200.", "ωB97M-V single point in our DFT code, with a search for lower electronic states, 2 runs (116 to 120 atoms): 37 to 46 s each on one H200.", "anneals by molecular dynamics, and relaxations with a learned potential, and not DFT, 4 runs (116 to 120 atoms): 102 to 143 s each on one shared H100.", "HSE06-D3(BJ) single point in our DFT code, with a search for lower electronic states (120 atoms): 435 s on 16 vCPUs (AMD EPYC).", "ωB97M-V single point in our DFT code, with a search for lower electronic states (120 atoms): 3,418 s on 16 vCPUs (Intel Xeon).", "HSE06-D3(BJ) single point in our DFT code, with a search for lower electronic states, 2 runs (116 to 120 atoms): 18 to 22 s each on one H100.", "ωB97M-V single point in our DFT code, with a search for lower electronic states, 2 runs (116 to 120 atoms): 36 s each on one H100.", "search for a molecule's low forms with the learned potential OrbMol-v2, 6 runs (2 to 5 atoms): 9 to 37 s each on 8 vCPUs (AMD EPYC).", "r²SCAN+rVV10 relaxation of a molecule in our DFT code, with the learned potential OrbMol-v2 choosing the steps, 8 runs (2 to 5 atoms): 12 to 80 s each on 16 vCPUs (AMD EPYC).", "r²SCAN+rVV10 single point of a molecule in our DFT code, with a search for lower electronic states, 8 runs (2 to 5 atoms): 31 to 188 s each on 8 vCPUs (AMD EPYC, Intel Xeon).", "rev-vdW-DF2 single point of a molecule in our DFT code, with a search for lower electronic states, 6 runs (2 to 5 atoms): 18 to 54 s each on 8 vCPUs (AMD EPYC, AMD EPYC 9755).", "RPBE single point of a molecule in our DFT code, with a search for lower electronic states, 6 runs (2 to 5 atoms): 9 to 32 s each on 8 vCPUs (AMD EPYC, AMD EPYC 9755).", "HSE06-D3(BJ) single point of a molecule in our DFT code, with a search for lower electronic states, 4 runs (2 to 5 atoms): 17 to 28 s each on 8 vCPUs (AMD EPYC).", "ωB97M-V single point of a molecule in our DFT code, with a search for lower electronic states, 4 runs (2 to 5 atoms): 60 to 99 s each on 8 vCPUs (AMD EPYC).", "HSE06-D3(BJ) single point of a molecule in our DFT code, with a search for lower electronic states (4 atoms): 91 s on 16 vCPUs (AMD EPYC 9755).", "ωB97M-V single point of a molecule in our DFT code, with a search for lower electronic states (4 atoms): 186 s on 16 vCPUs (AMD EPYC 9755).", "HSE06-D3(BJ) single point of a molecule in our DFT code, with a search for lower electronic states (4 atoms): 14 s on one H200.", "ωB97M-V single point of a molecule in our DFT code, with a search for lower electronic states (4 atoms): 18 s on one H200.", "r²SCAN+rVV10 single point of the bulk crystal in our DFT code, with a search for lower electronic states (8 atoms): 15 s on 16 vCPUs (AMD EPYC).", "rev-vdW-DF2 single point of the bulk crystal in our DFT code, with a search for lower electronic states (8 atoms): 7 s on 16 vCPUs (AMD EPYC).", "RPBE single point of the bulk crystal in our DFT code, with a search for lower electronic states (8 atoms): 6 s on 16 vCPUs (AMD EPYC).", "HSE06-D3(BJ) single point of the bulk crystal in our DFT code, with a search for lower electronic states (8 atoms): 17 s on one H200.", "ωB97M-V single point of the bulk crystal in our DFT code, with a search for lower electronic states (8 atoms): 22 s on one H200."]}